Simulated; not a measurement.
{"property": "hyperfine couplings of a paramagnetic defect, as ESR and ENDOR would see them", "host": "polar orthorhombic HfO₂", "formula": "HfO2", "defect": "Al on a site of Hf", "symbol": "Al_Hf", "charge": 1, "spin_S": "1", "method": "Every coupling is calculated by DFT, and not measured, in the plane-wave PAW program VASP 6.6.1 (a patched build), with the tensors as in Szász, Hornos, Marsman and Gali (Phys. Rev. B 88, 075202). Each is under its method's name: the screened hybrid HSE06; DD-PBE0, an unscreened hybrid with a share of 1/ε∞ = 0.212 of exact exchange (with ε∞ from r²SCAN in our DFT code); the meta-GGA r²SCAN; or the GGA PBEsol. With less exact exchange a trapped carrier tends to spread further. The cell has 144 sites, on r²SCAN's lattice from our DFT code, with the Γ point alone, a cutoff of 400 eV and the PAW files Al_GW, Hf_sv and O. The starting structure and the spin came from an earlier search over sites, shapes and spins, in r²SCAN and HSE06 in our DFT code. HSE06 relaxed it at that spin, aiming at forces under 0.05 eV/Å. Each method was then made self-consistent at that one structure and spin, from HSE06's orbitals. The contact term includes VASP's perturbative term for the core's polarisation at O, which VASP finds with a GGA's potential in every method. It leaves out the frozen core's polarisation at Al and Hf. No quadrupole coupling is given for Hf, as the field gradient there depends too much on the PAW file or on spin–orbit coupling. No zero-field splitting is given, since this method can't give one for spins on heavier atoms or on separate anions. The calculation is scalar-relativistic, with no spin–orbit coupling, and so has no g shift and no orbital term. It has no vibrations either. Nuclear spins, moments and abundances are from EasySpin's table, after Stone (IAEA INDC(NDS)-0658 and 0650).", "lab_check": "For nuclei other than transition-metal guests' own, the method passed its check against 73 measured couplings of 45 centres: HSE06's median error in a coupling's size was 7%, with 65 within 30%. DD-PBE0's was 7%, r²SCAN's 10% and PBEsol's 19%. HSE06's median error in 16 measured quadrupole couplings' sizes was 8%, and 58 of 71 centres had the point group of their source's model. Signs weren't checked, and many of the measured values were read from abstracts or from others' tables. Another 8 measured centres have no finished calculation.", "known_error": "In tests in HSE06 on a few centres, the largest coupling of the atom with the most spin changed by up to 7% in a cell twice as large (5 centres, in SiC, AlN, Si₃N₄ and HfO₂), by up to 3% with a higher cutoff and finer grids (9 centres), and by under 1% when relaxed further (10). In the first two of those tests, weaker couplings changed by up to 11% and 6%. All of those were at the Γ point. For five more centres in smaller cells of InGaZnO₄, In₂O₃ and ZnO, three of them at a mean-value point, the higher cutoff and finer grids changed none by over 4%. In narrower gaps the spin reaches further, and the errors are larger: for Se⁺ in Si, in PBEsol, 512 sites on a mesh changed the nearest Si's coupling by about 20%, and a weaker one by over a factor of two. Each PAW file was tested on a few small radicals or free ions, against all-electron X2C in PySCF in the same functional, with the coupling's operator by our own code. Each isotope below has VASP's error in a for the worst test with s-like spin, and for the worst with pure p or d spin, whose a comes from polarisation alone, where there was such a test. Those errors are percentages of the all-electron HSE06 value, and a positive one lies on the side away from zero. With p or d spin, much of r²SCAN's and PBEsol's difference from HSE06 in a is this error in the core's treatment, so b and the atoms' spins compare the functionals more fairly. The field gradients weren't tested in that way. Quadrupole couplings of B, Zn, Ga, Ge and In may be somewhat off. Searching 61 defects again, with three times the random moves, found a lower state at 7 of their 183 stable charges (4%).", "definitions": "Couplings are for H = S·A·I, with the state's whole spin S, and include the sign of the isotope's magnetic moment. The isotropic part a is the contact term. The axial part b is half of the dipolar principal value of largest size, so an axial tensor has a + 2b along its axis and a − b across it. At g = 2, 28.0 MHz splits a line by 1 mT. Vzz is the electric field gradient's principal value of largest size, and η is |Vxx − Vyy|/|Vzz|. In the methods other than HSE06, b and Vzz are from the principal values whose axes lie nearest to HSE06's. An atom's spin is the net spin, in electrons, of all the space that is nearer to it than to any other atom, so a vacancy's is shared among its neighbours. The parts by angular momentum are those within its PAW sphere, which misses much of a diffuse orbital and can take in some of a neighbour's. Places are in Å from the defect's middle. They and the axes are in the Cartesian frame of the primitive cell below. A small v is a vacancy.", "notes": ["The search met a lower state, at this charge or another, in which the host had rearranged further or another defect had formed. That state wasn't taken as a start.", "The quadrupole coupling of Al may be somewhat too small, through its PAW file.", "In the search for starts this host's cell held electrons even around isovalent Zr, so a weakly held electron may be partly the host's own."], "structure_in_HSE06": {"in_words": "One Al lies on a 7-fold site of Hf, with 6 O at 1.92 to 2.02 Å.", "atoms_as_element_x_y_z_spin": ["Al 0.00 0.00 0.00 -0.02", "O 0.73 1.18 -1.32 0.00", "O -1.43 0.80 1.04 0.04", "O 1.41 -1.12 -0.73 0.15", "O 1.07 1.16 1.16 0.00", "O -0.98 -1.48 -0.82 0.81", "O 0.30 -1.16 1.63 0.82", "O -1.94 1.02 -1.49 0.02"]}, "spin_on_all_atoms_by_element": {"HSE06": {"Al": -0.02, "Hf": -0.04, "O": 2.06}, "DD-PBE0": {"Al": -0.01, "Hf": -0.04, "O": 2.06}, "r²SCAN": {"Al": -0.01, "Hf": -0.05, "O": 2.07}, "PBEsol": {"Al": -0.01, "Hf": -0.05, "O": 2.06}}, "isotopes": {"²⁷Al": {"I": "5/2", "γ/2π_MHz/T": 11.103, "Q_barn": 0.1466, "natural_abundance_percent": 100.0, "tests_on_radicals": {"with s-like spin": {"all_electron_a_in_HSE06_MHz": 640, "VASP's_error_percent": {"HSE06": -1, "r²SCAN": -5, "PBEsol": 0}}, "with pure p spin": {"all_electron_a_in_HSE06_MHz": -118, "VASP's_error_percent": {"HSE06": 4, "r²SCAN": 11, "PBEsol": -4}}, "VASP's_error_in_b_in_HSE06_percent": 0}}, "¹⁷O": {"I": "5/2", "γ/2π_MHz/T": -5.774, "Q_barn": -0.0256, "natural_abundance_percent": 0.038, "tests_on_radicals": {"with s-like spin": {"all_electron_a_in_HSE06_MHz": -275, "VASP's_error_percent": {"HSE06": 3, "r²SCAN": 15, "PBEsol": 6}}, "with pure p spin": {"all_electron_a_in_HSE06_MHz": -58.8, "VASP's_error_percent": {"HSE06": 5, "r²SCAN": 69, "PBEsol": 19}}, "VASP's_error_in_b_in_HSE06_percent": 2}}, "¹⁷⁷Hf": {"I": "7/2", "γ/2π_MHz/T": 1.728, "Q_barn": 3.37, "natural_abundance_percent": 18.6, "tests_on_radicals": {"with pure d spin": "none", "with s-like spin": {"all_electron_a_in_HSE06_MHz": 511, "VASP's_error_percent": {"HSE06": 10, "r²SCAN": 10, "PBEsol": 12}}, "VASP's_error_in_b_in_HSE06_percent": -7}}}, "about_the_shells": "No symmetry was imposed on the runs. The approximate point group has those of the crystal's operations that keep the nearby atoms within 0.07 Å (0.2 Å in a flexible network, if its bonds match), and the main spins and their couplings within 15%, in HSE06 or on a mesh if one was run. Spins and tensors are averaged over it, since the supercell and its k-point often have less symmetry than the defect. Where they split like nuclei by more than that, the group found is too low. A shell is the nuclei of one element that lie about as far from the defect's middle and whose principal values match within about 5% of the largest, by symmetry or by chance. Its values are their mean, and its place, neighbours and axis are those of one of them. Only the defect's own atoms, those with the most spin and the most strongly coupled are given, and none that lies nearly as close to the defect's image in the next cell. The values are for one frozen structure, whose spin can be gathered on fewer atoms than ESR finds. A real centre that hops or tunnels between like distortions shows their average, and one on another of the host's sites may differ.", "approximate_point_group": "C1", "shells": [{"nucleus": "²⁷Al", "count": 1, "role": "the defect's own", "place_Å": "0.00 0.00 0.00", "from_the_nearest_atom_with_the_most_spin_Å": 1.96, "neighbours": "6 O at 1.92 to 2.02 Å", "spin_on_each_atom": {"HSE06": -0.016, "DD-PBE0": -0.015, "r²SCAN": -0.015, "PBEsol": -0.011}, "spin_in_its_sphere_in_HSE06": {"s": -0.005, "p": -0.007, "d": -0.003}, "isotropic_a_MHz": {"HSE06": -20.5, "DD-PBE0": -20.2, "r²SCAN": -19.5, "PBEsol": -17.4}, "axial_b_MHz": {"HSE06": -0.45, "DD-PBE0": -0.42, "r²SCAN": -0.3, "PBEsol": -0.17}, "principal_values_in_HSE06_MHz": [-21.4, -20.2, -19.9], "axis_of_b_in_HSE06": "0.86 -0.31 -0.41", "quadrupole_coupling_eQVzz/h_MHz": {"HSE06": 6.35, "DD-PBE0": 6.29, "r²SCAN": 5.91, "PBEsol": 5.78}, "η_in_HSE06": 0.48}, {"nucleus": "¹⁷O", "count": 2, "role": "the one with the most spin in HSE06", "place_Å": "0.30 -1.16 1.63", "neighbours": "1 Al at 2.02 Å and 2 Hf at 2.16 to 2.31 Å", "spin_on_each_atom": {"HSE06": 0.815, "DD-PBE0": 0.795, "r²SCAN": 0.728, "PBEsol": 0.588}, "spin_in_its_sphere_in_HSE06": {"s": 0.012, "p": 0.663}, "isotropic_a_MHz": {"HSE06": -24.8, "DD-PBE0": -22.9, "r²SCAN": -45.7, "PBEsol": -12.2}, "core's_part_of_a_in_HSE06_MHz": 52.7, "axial_b_MHz": {"HSE06": -61.3, "DD-PBE0": -60.0, "r²SCAN": -55.3, "PBEsol": -42.4}, "principal_values_in_HSE06_MHz": [-147, 37.1, 35.8], "axis_of_b_in_HSE06": "0.73 -0.54 -0.41", "quadrupole_coupling_eQVzz/h_MHz": {"HSE06": -13.4, "DD-PBE0": -13.0, "r²SCAN": -11.6, "PBEsol": -8.17}, "η_in_HSE06": 0.19}, {"nucleus": "¹⁷O", "count": 1, "place_Å": "1.41 -1.12 -0.73", "from_the_nearest_atom_with_the_most_spin_Å": 2.42, "neighbours": "1 Al at 1.95 Å and 2 Hf at 2.05 to 2.20 Å", "spin_on_each_atom": {"HSE06": 0.154, "DD-PBE0": 0.166, "r²SCAN": 0.191, "PBEsol": 0.228}, "spin_in_its_sphere_in_HSE06": {"s": 0.005, "p": 0.137}, "isotropic_a_MHz": {"HSE06": -15.3, "DD-PBE0": -14.7, "r²SCAN": -19.0, "PBEsol": -10.9}, "core's_part_of_a_in_HSE06_MHz": 11.2, "axial_b_MHz": {"HSE06": -9.38, "DD-PBE0": -10.1, "r²SCAN": -11.6, "PBEsol": -14.0}, "principal_values_in_HSE06_MHz": [-34.0, -10.1, -1.69], "axis_of_b_in_HSE06": "0.93 0.36 0.03", "quadrupole_coupling_eQVzz/h_MHz": {"HSE06": -1.95, "DD-PBE0": -1.93, "r²SCAN": -1.8, "PBEsol": -1.94}, "η_in_HSE06": 0.54}, {"nucleus": "¹⁷O", "count": 1, "place_Å": "-3.62 -1.13 -0.83", "from_the_nearest_atom_with_the_most_spin_Å": 2.67, "neighbours": "3 Hf at 2.00 to 2.22 Å", "spin_on_each_atom": {"HSE06": 0.05, "DD-PBE0": 0.054, "r²SCAN": 0.064, "PBEsol": 0.078}, "spin_in_its_sphere_in_HSE06": {"s": 0.002, "p": 0.046}, "isotropic_a_MHz": {"HSE06": -5.17, "DD-PBE0": -4.92, "r²SCAN": -6.64, "PBEsol": -3.66}, "core's_part_of_a_in_HSE06_MHz": 3.76, "axial_b_MHz": {"HSE06": -4.56, "DD-PBE0": -4.79, "r²SCAN": -5.5, "PBEsol": -6.09}, "principal_values_in_HSE06_MHz": [-14.3, -0.66, -0.55], "axis_of_b_in_HSE06": "1.00 0.09 0.03", "quadrupole_coupling_eQVzz/h_MHz": {"HSE06": 1.81, "DD-PBE0": 1.77, "r²SCAN": 1.67, "PBEsol": 1.6}, "η_in_HSE06": 0.5}, {"nucleus": "¹⁷O", "count": 1, "place_Å": "2.88 -1.79 1.69", "from_the_nearest_atom_with_the_most_spin_Å": 2.65, "neighbours": "3 Hf at 2.02 to 2.20 Å", "spin_on_each_atom": {"HSE06": 0.055, "DD-PBE0": 0.06, "r²SCAN": 0.074, "PBEsol": 0.086}, "spin_in_its_sphere_in_HSE06": {"s": 0.002, "p": 0.05}, "isotropic_a_MHz": {"HSE06": -4.42, "DD-PBE0": -4.2, "r²SCAN": -6.06, "PBEsol": -3.02}, "core's_part_of_a_in_HSE06_MHz": 4.11, "axial_b_MHz": {"HSE06": -4.88, "DD-PBE0": -5.23, "r²SCAN": -6.15, "PBEsol": -6.35}, "principal_values_in_HSE06_MHz": [-14.2, 0.64, 0.29], "axis_of_b_in_HSE06": "1.00 0.01 0.01", "quadrupole_coupling_eQVzz/h_MHz": {"HSE06": 1.92, "DD-PBE0": 1.89, "r²SCAN": 1.78, "PBEsol": 1.63}, "η_in_HSE06": 0.51}, {"nucleus": "¹⁷⁷Hf", "count": 1, "place_Å": "-0.61 -2.93 2.47", "from_the_nearest_atom_with_the_most_spin_Å": 2.16, "neighbours": "7 O at 2.08 to 2.22 Å", "spin_on_each_atom": {"HSE06": -0.012, "DD-PBE0": -0.012, "r²SCAN": -0.013, "PBEsol": -0.011}, "spin_in_its_sphere_in_HSE06": {"s": -0.001, "p": -0.001, "d": -0.011}, "isotropic_a_MHz": {"HSE06": -9.98, "DD-PBE0": -9.65, "r²SCAN": -9.69, "PBEsol": -7.41}, "axial_b_MHz": {"HSE06": -0.42, "DD-PBE0": -0.41, "r²SCAN": -0.41, "PBEsol": -0.3}, "principal_values_in_HSE06_MHz": [-10.8, -9.75, -9.35], "axis_of_b_in_HSE06": "0.58 0.73 -0.37"}, {"nucleus": "¹⁷O", "count": 1, "place_Å": "-1.43 0.80 1.04", "from_the_nearest_atom_with_the_most_spin_Å": 2.68, "neighbours": "1 Al at 1.94 Å and 3 Hf at 2.14 to 2.39 Å", "spin_on_each_atom": {"HSE06": 0.037, "DD-PBE0": 0.041, "r²SCAN": 0.051, "PBEsol": 0.053}, "spin_in_its_sphere_in_HSE06": {"s": 0.001, "p": 0.034}, "isotropic_a_MHz": {"HSE06": -2.35, "DD-PBE0": -2.12, "r²SCAN": -3.3, "PBEsol": -1.08}, "core's_part_of_a_in_HSE06_MHz": 2.8, "axial_b_MHz": {"HSE06": -3.37, "DD-PBE0": -3.6, "r²SCAN": -4.34, "PBEsol": -4.18}, "principal_values_in_HSE06_MHz": [-9.09, 1.23, 0.79], "axis_of_b_in_HSE06": "-0.60 0.70 -0.39", "quadrupole_coupling_eQVzz/h_MHz": {"HSE06": -1.25, "DD-PBE0": -1.22, "r²SCAN": -1.05, "PBEsol": -1.02}, "η_in_HSE06": 0.98}, {"nucleus": "¹⁷O", "count": 1, "place_Å": "-2.26 -1.83 1.72", "from_the_nearest_atom_with_the_most_spin_Å": 2.65, "neighbours": "3 Hf at 2.04 to 2.12 Å", "spin_on_each_atom": {"HSE06": 0.029, "DD-PBE0": 0.033, "r²SCAN": 0.047, "PBEsol": 0.07}, "spin_in_its_sphere_in_HSE06": {"s": 0.001, "p": 0.028}, "isotropic_a_MHz": {"HSE06": -1.82, "DD-PBE0": -1.74, "r²SCAN": -3.04, "PBEsol": -1.61}, "core's_part_of_a_in_HSE06_MHz": 2.25, "axial_b_MHz": {"HSE06": -2.85, "DD-PBE0": -3.14, "r²SCAN": -4.22, "PBEsol": -5.75}, "principal_values_in_HSE06_MHz": [-7.53, 1.2, 0.87], "axis_of_b_in_HSE06": "0.89 0.44 -0.08", "quadrupole_coupling_eQVzz/h_MHz": {"HSE06": 1.18, "DD-PBE0": 1.09, "r²SCAN": 0.89, "PBEsol": 0.78}, "η_in_HSE06": 0.6}], "agreement_between_methods": {"about": "Each is against HSE06. The overlap is 1 − Σ|s − s′|/Σ(|s| + |s′|) over all atoms, and is 1 where their spins are the same. The counts and the mean are over the shells above that have a principal value of 5 MHz or more in HSE06, and the mean is of the changes' sizes, in the principal value whose axis lies nearest to that of HSE06's largest. DD-PBE0 has nearly HSE06's share of exact exchange in this host, so their agreement is little test.", "DD-PBE0": {"overlap_of_the_atoms'_spins": 0.98, "shells_with_the_same_sign_of_a": "8 of 8", "same_strongest_shell": true, "mean_change_in_the_largest_principal_value_percent": 3}, "r²SCAN": {"overlap_of_the_atoms'_spins": 0.92, "shells_with_the_same_sign_of_a": "8 of 8", "same_strongest_shell": true, "mean_change_in_the_largest_principal_value_percent": 22}, "PBEsol": {"overlap_of_the_atoms'_spins": 0.78, "shells_with_the_same_sign_of_a": "8 of 8", "same_strongest_shell": true, "mean_change_in_the_largest_principal_value_percent": 24}}, "host_crystal": {"space_group": "Pca2_1", "primitive_cell_Å": ["0.0000 5.0301 0.0000", "0.0000 0.0000 5.0588", "5.2461 0.0000 0.0000"], "supercell_matrix": [[-2, 1, -1], [1, -2, -1], [-1, -2, 1]], "nearest_image_Å": 12.4}, "run_times": ["a rough start in PBEsol or PBEsol+U, an HSE06 relaxation, and the couplings in HSE06 and then in the three other methods, in VASP (144 atoms): 4,861 s on 16 vCPUs (AMD EPYC)."]}